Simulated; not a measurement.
{"formula": "Ca4Hf4O11", "space_group": "Pm", "property": "surface energy and band edges", "of": {"face": "(1 0 1)", "terminations": ["2 Ca, with 4 O at 0.12 Å beneath it as cut", "2 O, with O at 0.15 Å, 4 Hf at 0.39 Å, O at 0.62 Å, 2 O at 0.79 Å and O at 0.97 Å beneath it as cut"]}, "method": {"name": "r²SCAN on a slab", "program": "dft"}, "notes": ["The cut breaks 12.6 Ca–O (2.34 to 2.85 Å) and 6.3 Hf–O (2.06 to 2.07 Å) bonds per nm², for the two new faces together.", "The slab's two sides differ, so its energy and stress are their means, and any pair of numbers is in the order of the terminations.", "The slab is bare and stoichiometric. A learned potential (PET-OMat) chose its cut.", "The values leave out spin–orbit coupling."], "caution": "Some of these results are doubtful; see the notes after them.", "values": {"mean_surface_energy_J_per_m2": null, "ionisation_energy_eV": null, "electron_affinity_eV": null}, "structure": {"cell": {"a": 5.575, "b": 7.962, "c": 5.728, "beta": 89.97}, "sites": [["Ca", "1a", 0, 0, 0], ["Ca", "1a", 0.4799, 0, 0.4953], ["Ca", "1b", 0.4967, 0.5, 0.5778], ["Ca", "1b", 0.9656, 0.5, 0.0968], ["Hf", "2c", 0.4896, 0.2503, 0.0442], ["Hf", "2c", 0.989, 0.2503, 0.547], ["O", "1a", 0.5932, 0, 0.0866], ["O", "1a", 0.8892, 0, 0.5868], ["O", "1b", 0.0859, 0.5, 0.5077], ["O", "2c", 0.1902, 0.1968, 0.2475], ["O", "2c", 0.293, 0.1988, 0.7482], ["O", "2c", 0.69, 0.2998, 0.344], ["O", "2c", 0.789, 0.3025, 0.8454]], "relaxed_in": "r²SCAN", "starting_structure": "a calculated one from the Open Quantum Materials Database", "slab": {"atoms": 95, "thickness_A": 20.0, "surface_cell": {"a": 7.96, "b": 7.99, "gamma": 90.0}}}, "ground_state": {"method": "r²SCAN", "program": "dft", "energy_above_hull_meV_per_atom": 68, "magnetic_order": "none"}, "notes_on_the_results": {"notes": ["Those differ slightly, which adds to the error of any difference between the runs, and can by itself fail a check.", "As cut, the slab has an electric field inside, from a polar cut or from charge that passes between its sides, and it wasn't relaxed. Another termination of this face needn't have one. Such a field tilts a slab's levels, and makes its energy depend on its thickness. So its figures are unreliable, and none is given as a value.", "The remaining notes are on the crystal's structure and ground state.", "At its size, the gap in r²SCAN is typically 20 to 40% too narrow, by our tests, and can be under half the real one."], "on_the_method": {"known_error": "None applies, since it gives no value."}}, "run_times": {"this_property": ["The learned potential PET-OMat, first guess at the structure, which DFT may not use (19 atoms): 12 s on 4 vCPUs (AMD EPYC).", "The learned potential PET-OMat, screening and relaxations of candidate slabs, 5 runs (at most 128 atoms): from 2.7 min (1 face) to 13 min (13 faces) on 16 vCPUs (AMD EPYC), summing to 28 min.", "r²SCAN single point, 26 runs: from 15 s (19 atoms, 140 k-points) to 6.2 min (114 atoms, 35 k-points, cell with vacuum) on 16 vCPUs (AMD EPYC), summing to 56 min.", "r²SCAN single point, 7 runs: from 32 s (19 atoms, 150 k-points) to 5.5 min (76 atoms, 16 k-points, cell with vacuum) on 4 vCPUs, summing to 20 min.", "r²SCAN relaxation in a fixed cell (38 atoms, 16 k-points, cell with vacuum, 7 steps): 4.7 min on 4 vCPUs (Intel Xeon Platinum 8124M).", "r²SCAN relaxation in a fixed cell, 3 runs (cell with vacuum): from 73 s (76 atoms, 9 k-points, 10 steps) to 3.0 min (114 atoms, 9 k-points, 8 steps) on 16 vCPUs, summing to 5.5 min.", "r²SCAN single point with band energies, 2 runs (cell with vacuum): 2.6 min (57 atoms, 30 k-points, bands at 38 k-points) and 6.0 min (114 atoms, 16 k-points, bands at 20 k-points) on 16 vCPUs (AMD EPYC).", "r²SCAN single point with band energies, 2 runs (19 atoms, bands at 1 k-point): 23 s (64 k-points) and 27 s (84 k-points) on 4 vCPUs (AMD EPYC).", "HSE06 single point (19 atoms, 64 k-points): 50 s on 16 vCPUs (AMD EPYC).", "HSE06 single point, 2 runs (9 k-points, cell with vacuum): 82 s (38 atoms) and 9.1 min (76 atoms) on 16 vCPUs (AMD EPYC).", "r²SCAN single point, 2 runs (95 atoms, cell with vacuum): 7.6 min (16 k-points) and 18 min (49 k-points) on 16 vCPUs (AMD EPYC).", "Together these used 38 vCPU-hours.", "These runs were for 10 cuts of its faces together."]}}